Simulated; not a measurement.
{"formula": "Sc6NiRu", "space_group": "I4/mmm", "property": "magnetic ground state among collinear orders", "method": {"name": "r²SCAN", "program": "dft", "known_error": "On metals of V to Ni other than oxides and halides in our tests, it told rightly whether a magnet has a net moment or is an antiferromagnet in 82 of 96, made strong magnets' net moments 14% too large on average, and gave moments to 13 of 22 that have no magnetic order. Its competing phases and elements may have used any of our builds. Put on one zero, their energies agreed within 0.13 meV per atom in nine of ten, but about one magnetic run in fifty ended in another state."}, "notes": ["The moments are spins alone, and a site's is that within a sphere whose radius is about 0.4 of its atom's shortest bond.", "A label such as Sc1 counts that element's sites, in the structure's order.", "The polarisation is averaged over about 0.1 eV.", "Moments that are too large can reverse the polarisation's sign, as they do in iron.", "In our tests r²SCAN made most magnetic metals' net moments too large, a few by over half. A weak moment can be several times too large, and even a large one may not be real."], "caution": "Some of these results are doubtful; see the notes after them.", "structure": {"cell": {"a": 4.579, "c": 15.759}, "sites": [["Sc", "4e", 0, 0, 0.2515], ["Sc", "8g", 0, 0.5, 0.0975], ["Ni", "2a", 0, 0, 0], ["Ru", "2b", 0, 0, 0.5]], "relaxed_in": "r²SCAN", "starting_structure": "a calculated one from the Alexandria database"}, "values": {"magnetic_order": "ferromagnetic", "kind_of_order_is_decided_in_this_method": true, "net_moment_μB_per_formula_unit": 3.99, "magnetisation_T": 0.28, "site_moments_μB": {"Sc1": 0.71, "Sc2": 0.14, "Ni": 0.63, "Ru": 0.21}, "spin_polarisation_at_fermi_level_percent": 56, "list_of_orders": [{"order": "parallel spins", "energy_meV_per_magnetic_atom": 0}, {"order": "spins opposed in none of the Sc1–Sc1 pairs at 3.24 Å, half of the Ni–Sc1 pairs at 3.96 Å and none of the Sc1–Sc1 pairs at 4.58 Å (0.5 μB on Ni)", "energy_meV_per_magnetic_atom": 30}, {"order": "spins opposed in half of the Sc1–Sc1 pairs at 3.24 Å, none of the Ni–Sc1 pairs at 3.96 Å and half of the Sc1–Sc1 pairs at 4.58 Å (0.3 μB on Ni)", "energy_meV_per_magnetic_atom": 31}]}, "ground_state": {"method": "r²SCAN", "program": "dft", "energy_above_hull_meV_per_atom": 63}, "notes_on_the_results": {"notes": ["By their coarse meshes of k-points, the list's energies can be several meV off.", "This is the lowest state found from 11 collinear starts. The list's distances and energies, per magnetic atom, are from rougher runs with fewer k-points, on the structure relaxed from parallel spins. With the two compared states relaxed and with the full k-points, the best other state (spins opposed in half of the Sc1–Sc1 pairs at 3.24 Å, none of Ni–Sc1 at 3.96 Å and half of Sc1–Sc1 at 4.58 Å) lies 15.6 meV per magnetic atom higher. The list leaves out further states, from +53 up. The atoms that count as magnetic here are 1/3 of the Sc and all of the Ni.", "The best other state, which lay at +31 meV per magnetic atom in the rougher runs, has relaxed into a structure that differs from the ground state's by a strain of up to 1.9% and shifts of up to 0.06 Å. A start with parallel spins that is relaxed from there reaches no clearly lower form."]}}